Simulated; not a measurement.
{"formula": "TiAuB", "space_group": "Cmcm", "property": "orbital make-up of the electronic states", "method": {"name": "r²SCAN, with Löwdin's projections of the states", "program": "our DFT code", "known_error": "In our tests on 61 crystals, our DFT code and VASP agreed within 0.05 eV on a centre and 1 point on a share nine times in ten, but another choice of orbitals often changes a share by 10 to 60% of itself, and typically moves a centre by 0.1 eV, or by 0.3 for an early metal's d and 0.7 for a metal's p."}, "notes": ["Our DFT code projects the states on free atoms' orbitals, made orthogonal by Löwdin's method, and our own script averages over energy, so counts and shares are approximate.", "A shell's centre is the mean energy of the middle 80% of its filled states, over all its element's atoms, and its marks are the means around their 10% and 90% points. Its count includes its share of the bonds, so a formally empty shell has one too.", "Energies are from the Fermi level, and states are counted down to −12 eV, or −17 for Ti 3d and B 2p. A shell may have gaps between its marks, so its centre is a mean and needn't be a level. Weight in a distant band can pull a mark far out, and the centre too.", "Densities of states are of both spins, and are converged to about 5%, except beside narrow peaks and in dips. Those at the Fermi level are averaged over about 0.1 eV, so beside a steep edge they take in its tail.", "The rest of the states lies in shells that aren't named, such as most elements' outer s, or in no orbital, as between the atoms. Most metals' empty p shells aren't projected on, so their neighbours' counts and shares take in part of that weight.", "These states are calculated without spin–orbit coupling, which would split Au 5d."], "values": {"filled_shells": {"Ti 3d": {"electrons_per_atom": 2.9, "centre_eV": -2.5, "lower_mark_eV": -6.7, "upper_mark_eV": -0.4}, "Au 5d": {"electrons_per_atom": 9.6, "centre_eV": -5.19, "lower_mark_eV": -6.8, "upper_mark_eV": -3.1}, "B 2p": {"electrons_per_atom": 2.7, "centre_eV": -4.49, "lower_mark_eV": -8.6, "upper_mark_eV": -1.6}}, "states_at_the_fermi_level_per_eV_per_atom": 0.36, "mean_states_per_eV_per_atom_in_ranges_from_the_fermi_level": {"−1.5 to 0 eV": 0.43, "−0.3 to 0 eV": 0.33, "0 to 0.3 eV": 0.33, "0 to 1.5 eV": 0.49}, "shares_at_the_fermi_level_percent": {"Ti 3d": 70, "Au 5d": 8, "B 2p": 7, "the rest": 15}, "states_at_the_fermi_level_per_eV_per_atom_of_its_element": {"Ti 3d": 0.76, "Au 5d": 0.083, "B 2p": 0.077}}, "structure": {"cell": {"a": 3.36, "b": 14.539, "c": 3.094}, "sites": [["Ti", "4c", 0, 0.0821, 0.25], ["Au", "4c", 0, 0.3078, 0.25], ["B", "4c", 0, 0.471, 0.25]], "relaxed_in": "r²SCAN", "starting_structure": "a calculated one from the Alexandria database"}, "ground_state": {"method": "r²SCAN", "program": "our DFT code", "energy_above_hull_meV_per_atom": 84, "magnetic_order": "none"}, "notes_on_the_results": {"notes": ["Within 1.5 eV of the Fermi level the density of states, per eV and atom and averaged over about 0.1 eV, is highest (0.79) at +1.25 eV. Within 1.5 eV of the Fermi level it is lowest (0.29) at +0.25 eV."]}, "run_times": {"this_property": ["Our DFT code, r²SCAN single point with density of states (6 atoms, 11×11×11 k-mesh, 8,400-point k-mesh for the density of states): 33 s on 16 vCPUs (Intel Xeon)."]}}